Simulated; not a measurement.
{"formula": "Sr6Mn5O15", "space_group": "R32", "property": "electronic permittivity and Born charges", "method": {"name": "HSE06 perturbation theory, with the ions held, on the structure from r²SCAN+U (U = 1.7 eV on Mn), in its magnetic order", "program": "dft", "known_error": "In our tests of HSE06 on 15 magnetic insulators, beside four in which it gave no value or didn't finish, the electronic permittivity was typically 6% from the measured one, and no crystal's mean error was much over 10%, except in two compounds of Eu, whose values were 20 and 51% too high."}, "notes": ["The indices and the reflectance, at normal incidence, hold well below the gap and above the vibrations, and the polarisability is by Clausius and Mossotti's relation. A single permittivity is a mean over directions, and the single index and the reflectance follow from the mean electronic permittivity. The principal indices are listed lowest first, and the birefringence is their spread.", "Tensors have x along a and y in the plane of a and b, and a Born tensor is that of the atom at its site's listed position, with a row for each direction of the field. An element's sites are numbered in the structure's order.", "The structure's stability wasn't tested in HSE06.", "The remaining notes are on the crystal's structure and ground state.", "In our tests on oxides, the gap in r²SCAN with a U missed measured ones by 0.5 eV on average, and was about as often too wide as too narrow.", "r²SCAN+U can choose the wrong magnetic order, or give one to a crystal that really has none."], "structure": {"cell": {"a": 9.561, "c": 12.683}, "sites": [["Sr", "9d", 0.3546, 0, 0], ["Sr", "9e", 0.6679, 0, 0.5], ["Mn", "3a", 0, 0, 0], ["Mn", "6c", 0, 0, 0.2057], ["Mn", "6c", 0, 0, 0.4037], ["O", "9e", 0.1523, 0, 0.5], ["O", "18f", 0.0116, 0.1635, 0.1246], ["O", "18f", 0.0095, 0.8484, 0.6868]], "relaxed_in": "r²SCAN+U (U = 1.7 eV on Mn)", "starting_structure": "a guess, made by putting other elements into another crystal's structure, and relaxing or resizing it with learned potentials"}, "values": {"electronic_permittivity": 4.29, "refractive_index": 2.07, "principal_refractive_indices": [1.959, 1.959, 2.283], "birefringence": 0.324, "reflectance_below_the_gap": 0.122, "electronic_polarisability_Å3_per_formula_unit": 41.8, "electronic_permittivity_tensor": [[3.84, 0, 0], [0, 3.84, 0], [0, 0, 5.21]], "born_charges_e": [{"site": "Sr1", "mean": 2.78, "tensor": [[2.76, 0, 0], [0, 2.91, -0.13], [0, -0.22, 2.65]]}, {"site": "Sr2", "mean": 2.7, "tensor": [[2.86, 0, 0], [0, 2.95, 0.45], [0, 0.49, 2.3]]}, {"site": "Mn1", "mean": 2.02, "tensor": [[1.17, 0, 0], [0, 1.17, 0], [0, 0, 3.71]]}, {"site": "Mn2", "mean": 3.52, "tensor": [[2.68, 0, 0], [0, 2.68, 0], [0, 0, 5.18]]}, {"site": "Mn3", "mean": 3.54, "tensor": [[2.3, -0.04, 0], [0.04, 2.3, 0], [0, 0, 6.02]]}, {"site": "O1", "mean": -2.11, "tensor": [[-2.3, 0, 0], [0, -1.12, 0.02], [0, -0.09, -2.92]]}, {"site": "O2", "mean": -2.12, "tensor": [[-1.56, 0.47, -0.34], [0.5, -2.35, 0.62], [-0.44, 0.77, -2.45]]}, {"site": "O3", "mean": -2.25, "tensor": [[-1.6, 0.5, -0.09], [0.58, -2.23, 0.15], [-0.18, 0.3, -2.92]]}]}, "ground_state": {"method": "r²SCAN+U", "program": "dft", "energy_above_hull_meV_per_atom": 17, "magnetic_order": "antiferromagnetic"}, "run_times": {"this_property": ["HSE06 single point (52 atoms, 2×2×2 k-mesh, spin-polarised): 75 s on 16 vCPUs (Intel Xeon).", "HSE06 DFPT permittivity and Born charges with their ground state (52 atoms, 2×2×2 k-mesh, further k-points of its own for the field's response, spin-polarised): 8.7 min on 32 vCPUs (Intel Xeon).", "Together these used 5.0 vCPU-hours."]}}